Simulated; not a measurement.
{"material": "Li(110) on MoB₂(10−14) (rhombohedral MoB₂ structure)", "family": "metal films on borides", "design": {"metal": "Li(110)", "substrate": "MoB2(10-14)"}, "interface": "Li(110) on MoB₂(10−14) (rhombohedral MoB₂ structure)", "metal_structure": "bcc", "model": "A clean film on a clean face, at 0 K. It is strained to a common cell with at least six of its atoms to a layer, and never to a smaller one or a multiple of that, even where the two lattices match, so it usually meets the face at many different sites. The work of adhesion is the work to part them, or twice the metal's surface energy if that is less. The contact angle follows from it by the Young–Dupré equation.", "method": "r²SCAN+rVV10 with PAW at 450 eV, in the DFT code. The learned potential PET-MAD searched for the face's reconstruction and the film's placing, and DFT relaxed the lowest that it found, with the ceramic's lower half held and the film's outer layers rigid. There is no dipole correction. Each material's crystal and surface energy, and an insulator's band edges, were calculated once beforehand, and aren't among this design's timed runs.", "check_against_measurements": {"summary": "The work of adhesion was compared with published wetting, mostly read at second hand (Samsonov 1973, Passerone 2006 and 2007, and others). Nearly all is of liquid drops, whose works were divided by 0.78, the median ratio of the liquids' measured tensions to the calculated surface energies. On 18 pairs, changes were 1.21 J/m² off, against 1.36 for predicting none. All 18 were calculated to wet fully, though 13 were measured at over 90°, perhaps on oxidised faces. Each value is then twice the metal's surface energy, whatever the substrate. With one disputed pair, Cu on TiB₂, the method is no better than predicting no change. The height is unchecked. Those pairs are all on TiB₂, ZrB₂ and HfB₂, so the other borides are unchecked, as are films of Sb, Bi and compounds.", "properties": {"work of adhesion": {"bar": "missed, with an error in a change of 1.21 J/m² where at most 0.45 was allowed, and 55% of signs right where 80% were needed", "least_change_taken_as_resolved": "1.3 J/m²"}}}, "caution": "Some of these results are doubtful; see the notes after them.", "work_of_adhesion_J_per_m2": 1.1, "work_to_part_J_per_m2": 2.6, "work_to_part_before_sides_relax_J_per_m2": 3.0, "work_to_part_by_PET_MAD_J_per_m2": 2.22, "given_back_as_sides_relax_J_per_m2": {"film": 0.3, "ceramic": 0.1}, "contact_angle_degrees": 0, "metal_surface_energy_J_per_m2": 0.55, "ceramic_surface_energy_mean_of_both_faces_J_per_m2": 2.72, "first_layer_above_highest_ceramic_atom_angstrom": 1.62, "first_layer_to_nearest_ceramic_atom": {"Li–B": {"least_angstrom": 2.22, "mean_angstrom": 2.37, "film_atoms": 8, "film_atoms_near_the_least": 6, "near_means_within_angstrom": 0.35}, "Li–Mo": {"least_angstrom": 2.7, "mean_angstrom": 2.92, "film_atoms": 8, "film_atoms_near_the_least": 8, "near_means_within_angstrom": 0.35}}, "in_the_top_angstrom_of_a_cell_of_the_bare_face": "4 B and 2 Mo", "area_angstrom2": 70.2, "film_principal_strains": [0.0399, -0.0118], "angle_as_laid_between_film_shortest_in_plane_bond_and_face_shortest_repeat_degrees": 40.7, "k_mesh": [3, 3, 1], "crystals": ["MoB₂ is indexed in R-3m, with a = 3.010 Å, c = 20.848 Å, as DFT relaxed it. It started from the Materials Project's entry mp-2331, which PET-MAD relaxed first."], "structure_relaxed_by_PET_MAD": {"cell_angstrom": [[-7.245, -2.806, 0.0], [3.261, -8.419, 0.0], [0.0, 0.0, 27.997]], "elements": ["B", "B", "B", "Mo", "Mo", "Mo", "B", "B", "B", "B", "B", "B", "Mo", "Mo", "Mo", "B", "B", "B", "B", "B", "B", "Mo", "Mo", "Mo", "B", "B", "B", "B", "B", "B", "Mo", "Mo", "Mo", "B", "B", "B", "B", "B", "B", "Mo", "Mo", "Mo", "B", "B", "B", "B", "B", "B", "Mo", "Mo", "Mo", "B", "B", "B", "B", "B", "B", "Mo", "Mo", "Mo", "B", "B", "B", "B", "B", "B", "Mo", "Mo", "Mo", "B", "B", "B", "Li", "Li", "Li", "Li", "Li", "Li", "Li", "Li", "Li", "Li", "Li", "Li", "Li", "Li", "Li", "Li", "Li", "Li", "Li", "Li", "Li", "Li", "Li", "Li", "Li", "Li", "Li", "Li", "Li", "Li", "Li", "Li"], "positions_angstrom": [[0.429, -6.287, 5.642], [-0.658, -3.481, 5.642], [1.516, -9.094, 5.642], [1.458, -4.276, 5.605], [0.371, -1.469, 5.605], [2.545, -7.082, 5.605], [-3.638, -7.864, 5.5], [-4.725, -5.057, 5.5], [-2.551, -10.67, 5.5], [-3.693, -6.271, 6.03], [-4.78, -3.465, 6.03], [-2.606, -9.078, 6.03], [-1.596, -7.073, 6.47], [-2.683, -4.266, 6.47], [-0.509, -9.879, 6.47], [-0.494, -5.031, 6.341], [-1.581, -2.225, 6.341], [0.593, -7.838, 6.341], [0.823, -4.522, 7.714], [-0.264, -1.716, 7.714], [1.91, -7.328, 7.714], [-4.208, -8.085, 7.805], [-5.295, -5.278, 7.805], [-3.121, -10.891, 7.805], [-3.097, -6.041, 7.842], [-4.184, -3.234, 7.842], [-2.01, -8.847, 7.842], [-2.194, -7.305, 8.647], [-3.281, -4.498, 8.647], [-4.368, -1.692, 8.647], [-1.04, -5.244, 8.709], [-2.128, -2.438, 8.709], [0.047, -8.051, 8.709], [1.189, -5.994, 8.776], [0.102, -3.188, 8.776], [-0.985, -0.382, 8.776], [-4.785, -8.309, 10.053], [-5.871, -5.501, 10.053], [-6.958, -2.697, 10.054], [-3.645, -6.254, 10.127], [-4.732, -3.444, 10.129], [-2.557, -9.059, 10.13], [-1.414, -7.006, 10.206], [-2.501, -4.197, 10.202], [-3.588, -1.391, 10.206], [-1.62, -5.473, 11.01], [-2.707, -2.663, 11.014], [-0.533, -8.277, 11.019], [0.602, -6.222, 11.051], [-0.484, -3.413, 11.044], [1.691, -9.032, 11.054], [-5.516, -6.98, 11.106], [-6.603, -4.168, 11.108], [-4.423, -9.784, 11.1], [-4.222, -6.479, 12.452], [-5.307, -3.66, 12.454], [-3.132, -9.281, 12.462], [-2.034, -7.245, 12.442], [-3.117, -4.439, 12.432], [-0.943, -10.048, 12.444], [-0.959, -5.225, 12.675], [-2.047, -2.411, 12.688], [0.127, -8.028, 12.692], [0.026, -6.449, 13.363], [-1.068, -3.653, 13.316], [1.128, -9.259, 13.358], [1.076, -4.4, 13.233], [0.024, -1.642, 13.242], [2.175, -7.224, 13.221], [-4.031, -8.006, 13.274], [-5.099, -5.2, 13.234], [-2.929, -10.815, 13.296], [-8.621, -8.196, 14.857], [-5.704, -8.657, 15.494], [-2.742, -9.059, 14.787], [-7.412, -11.02, 14.907], [-4.476, -11.381, 15.482], [-1.544, -11.901, 14.744], [-6.24, -13.818, 14.924], [-3.873, -6.276, 14.786], [-3.155, -4.453, 17.505], [-7.332, -7.259, 17.516], [-4.032, -7.34, 17.652], [-8.286, -10.066, 17.569], [-5.144, -10.06, 17.89], [-2.003, -10.206, 17.512], [-6.175, -12.811, 17.695], [-2.982, -13.143, 17.204], [-9.34, -8.705, 20.041], [-6.216, -8.705, 20.041], [-3.091, -8.705, 20.041], [-7.212, -11.511, 20.041], [-4.087, -11.511, 20.041], [-0.962, -11.511, 20.041], [-5.083, -14.317, 20.041], [-5.22, -5.898, 20.041], [-3.159, -4.495, 22.497], [-7.28, -7.301, 22.497], [-4.155, -7.301, 22.497], [-8.276, -10.108, 22.497], [-5.151, -10.108, 22.497], [-2.027, -10.108, 22.497], [-6.147, -12.914, 22.497], [-3.023, -12.914, 22.497]]}, "structure_relaxed_by_DFT": {"cell_angstrom": [[-7.245, -2.806, 0.0], [3.261, -8.419, 0.0], [0.0, 0.0, 27.997]], "elements": ["B", "B", "B", "Mo", "Mo", "Mo", "B", "B", "B", "B", "B", "B", "Mo", "Mo", "Mo", "B", "B", "B", "B", "B", "B", "Mo", "Mo", "Mo", "B", "B", "B", "B", "B", "B", "Mo", "Mo", "Mo", "B", "B", "B", "B", "B", "B", "Mo", "Mo", "Mo", "B", "B", "B", "B", "B", "B", "Mo", "Mo", "Mo", "B", "B", "B", "B", "B", "B", "Mo", "Mo", "Mo", "B", "B", "B", "B", "B", "B", "Mo", "Mo", "Mo", "B", "B", "B", "Li", "Li", "Li", "Li", "Li", "Li", "Li", "Li", "Li", "Li", "Li", "Li", "Li", "Li", "Li", "Li", "Li", "Li", "Li", "Li", "Li", "Li", "Li", "Li", "Li", "Li", "Li", "Li", "Li", "Li", "Li", "Li"], "positions_angstrom": [[0.429, -6.287, 5.642], [-0.658, -3.481, 5.642], [1.516, -9.094, 5.642], [1.458, -4.276, 5.605], [0.371, -1.469, 5.605], [2.545, -7.082, 5.605], [-3.638, -7.864, 5.5], [-4.725, -5.057, 5.5], [-2.551, -10.67, 5.5], [-3.693, -6.271, 6.03], [-4.78, -3.465, 6.03], [-2.606, -9.078, 6.03], [-1.596, -7.073, 6.47], [-2.683, -4.266, 6.47], [-0.509, -9.879, 6.47], [-0.494, -5.031, 6.341], [-1.581, -2.225, 6.341], [0.593, -7.838, 6.341], [0.823, -4.522, 7.714], [-0.264, -1.716, 7.714], [1.91, -7.328, 7.714], [-4.208, -8.085, 7.805], [-5.295, -5.278, 7.805], [-3.121, -10.891, 7.805], [-3.097, -6.041, 7.842], [-4.184, -3.234, 7.842], [-2.01, -8.847, 7.842], [-2.194, -7.305, 8.647], [-3.281, -4.498, 8.647], [-4.368, -1.692, 8.647], [-1.04, -5.244, 8.709], [-2.128, -2.438, 8.709], [0.047, -8.051, 8.709], [1.189, -5.994, 8.776], [0.102, -3.188, 8.776], [-0.985, -0.382, 8.776], [-4.807, -8.32, 10.034], [-5.894, -5.514, 10.034], [-6.981, -2.707, 10.033], [-3.652, -6.26, 10.125], [-4.74, -3.453, 10.124], [-2.565, -9.066, 10.122], [-1.44, -7.016, 10.201], [-2.527, -4.21, 10.198], [-3.615, -1.403, 10.199], [-1.613, -5.472, 10.98], [-2.702, -2.664, 10.978], [-0.527, -8.277, 10.981], [0.59, -6.231, 11.026], [-0.499, -3.426, 11.017], [1.675, -9.038, 11.018], [-5.52, -6.984, 11.094], [-6.608, -4.178, 11.092], [-4.433, -9.79, 11.089], [-4.225, -6.482, 12.41], [-5.31, -3.68, 12.411], [-3.138, -9.294, 12.413], [-2.018, -7.244, 12.423], [-3.1, -4.436, 12.417], [-0.929, -10.049, 12.418], [-0.93, -5.212, 12.65], [-2.014, -2.402, 12.638], [0.155, -8.017, 12.653], [0.06, -6.441, 13.335], [-1.029, -3.634, 13.309], [1.148, -9.253, 13.321], [1.112, -4.403, 13.234], [0.035, -1.617, 13.232], [2.203, -7.23, 13.22], [-4.006, -8.014, 13.245], [-5.081, -5.201, 13.269], [-2.912, -10.82, 13.261], [-8.511, -8.133, 14.87], [-5.626, -8.647, 15.458], [-2.683, -9.087, 14.742], [-7.39, -10.996, 14.871], [-4.412, -11.436, 15.512], [-1.526, -11.886, 14.678], [-6.317, -13.798, 14.832], [-3.697, -6.322, 14.695], [-3.424, -4.679, 17.442], [-7.53, -7.506, 17.689], [-4.28, -7.554, 17.614], [-8.571, -10.36, 17.511], [-5.541, -10.214, 17.76], [-2.302, -10.536, 17.522], [-6.33, -13.054, 17.622], [-3.184, -14.089, 15.696], [-9.369, -8.771, 20.029], [-6.244, -8.771, 20.029], [-3.12, -8.771, 20.029], [-7.24, -11.578, 20.029], [-4.116, -11.578, 20.029], [-0.991, -11.578, 20.029], [-5.112, -14.384, 20.029], [-5.248, -5.965, 20.029], [-3.188, -4.562, 22.486], [-7.309, -7.368, 22.486], [-4.184, -7.368, 22.486], [-8.305, -10.174, 22.486], [-5.18, -10.174, 22.486], [-2.056, -10.174, 22.486], [-6.176, -12.981, 22.486], [-3.052, -12.981, 22.486]]}, "work_of_adhesion_is_capped": "The calculated work to part is larger than the metal's own work of cohesion, so the work of adhesion is the latter. The work to part is the interface's, and a margin of under about 0.1 J/m² doesn't settle which would break first.", "notes_on_the_results": {"warnings": ["The first layer's atoms have moved sideways against one another by 0.9 Å in rms, so that layer has turned or rearranged under the rest of the film, and the results are for that structure. In PET-MAD this placing takes 2.22 J/m² to part, against a median of 2.15 for all 16."]}, "run_times": ["search of a film's placings with PET-MAD (104 atoms): 59 s on 16 vCPUs (Intel Xeon).", "r²SCAN+rVV10 relaxation of a slab, 5 runs (32 to 104 atoms): 24 to 437 s each on 16 vCPUs (AMD EPYC)."]}